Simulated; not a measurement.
{"formula": "ScH3", "space_group": "Fm-3m", "property": "Seebeck coefficient against doping and temperature", "of": {"carriers": "electrons"}, "method": {"name": "Boltzmann equation at a constant relaxation time, on r²SCAN's bands with spin–orbit coupling", "program": "The DFT code and BoltzTraP2 26.3.1", "known_error": "In our tests on six undoped semimetals at 300 K, it had the wrong sign in four, and missed the measured coefficients by 9 to 177 μV/K. In later tests with the DFT code on ScAs and WSi₂, whose bands overlap by over 1 eV, it had the right signs, and missed their small coefficients by up to 7 μV/K. Our only test on a doped crystal whose bands overlap by over 0.1 eV in r²SCAN was Cu₃SbSe₄, which is really a semiconductor, and there it missed measured coefficients by up to 340 μV/K."}, "notes": ["BoltzTraP2 interpolated the bands from 630 k-points that symmetry leaves distinct, and misses further points near the edges by about 2 meV.", "Each mass is that of one parabolic band with as many electrons and the same conductivity or Seebeck coefficient. Those are of the electrons alone, and count the undoped crystal's own among them.", "While one sign of carrier conducts, the coefficient depends on how the relaxation time changes with energy, and not on its length. The second set of values has scattering in proportion to the density of states, which in doped crystals missed measurements by more, nearly always falling short, and sometimes had the wrong sign. Among undoped semimetals it had the measured sign in CoSi, NbP, NbAs, TaAs and ScAs, but on r²SCAN's bands not in Fe₂VAl.", "Doping only moves the Fermi level in the static crystal's bands, which is crude at 10²¹ per cm³. Phonon drag and polarons are left out, and whether the crystal can be so doped or so heated isn't calculated."], "caution": "Some of these results are doubtful; see the notes after them.", "structure": {"cell": {"a": 4.747}, "sites": [["Sc", "4a", 0, 0, 0], ["H", "4b", 0.5, 0.5, 0.5], ["H", "8c", 0.25, 0.25, 0.25]], "relaxed_in": "r²SCAN", "starting_structure": "a calculated one from the Materials Cloud three-dimensional crystals database, as copied in the data set Massive Atomic Diversity"}, "values": {"net_doping_per_cm3": [1e+18, 1e+19, 1e+20, 1e+21], "seebeck_coefficient_microvolt_per_K": {"300 K": [-7, -7, -8, -10], "600 K": [-9, -9, -10, -18], "900 K": [-8, -8, -9, -21]}, "seebeck_coefficient_with_scattering_by_density_of_states_microvolt_per_K": {"300 K": [69, 69, 67, 45], "600 K": [127, 127, 126, 117], "900 K": [128, 128, 128, 134]}, "conductivity_over_relaxation_time_1e18_per_ohm_m_s": {"300 K": [140, 140, 140, 140], "600 K": [140, 140, 140, 150], "900 K": [160, 160, 160, 160]}, "undoped_seebeck_coefficient_microvolt_per_K": {"300 K": -7, "600 K": -9, "900 K": -8}, "undoped_seebeck_coefficient_with_scattering_by_density_of_states_microvolt_per_K": {"300 K": 69, "600 K": 127, "900 K": 128}, "undoped_conductivity_over_relaxation_time_1e18_per_ohm_m_s": {"300 K": 140, "600 K": 140, "900 K": 160}, "undoped_carriers_of_each_sign_per_cm3": {"300 K": 1.5e+21, "600 K": 1.6e+21, "900 K": 1.8e+21}, "fermi_level_above_the_conduction_band_bottom_eV": {"300 K": [0.13, 0.13, 0.13, 0.16], "600 K": [0.11, 0.11, 0.11, 0.14], "900 K": [0.08, 0.08, 0.08, 0.12]}, "conductivity_mass_in_electron_masses": {"300 K": [0.91, 0.91, 0.91, 0.93], "600 K": [0.96, 0.96, 0.96, 0.97], "900 K": [1.0, 1.0, 1.0, 1.0]}, "seebeck_mass_in_electron_masses": {"300 K": [4.2, 4.2, 4.2, 4.3], "600 K": [4.4, 4.4, 4.4, 4.5], "900 K": [4.5, 4.5, 4.5, 4.6]}, "highest_power_factor_over_relaxation_time_1e10_W_per_m_K2_s": {"300 K": 1.5, "600 K": 4.9, "900 K": 7.2}, "doping_at_that_power_factor_per_cm3": {"300 K": 1e+21, "600 K": 1e+21, "900 K": 1e+21}, "seebeck_coefficient_at_that_power_factor_microvolt_per_K": {"300 K": -10, "600 K": -18, "900 K": -21}, "overlap_of_these_bands_eV": 0.34}, "ground_state": {"method": "r²SCAN", "program": "dft", "energy_above_hull_meV_per_atom": 114, "magnetic_order": "none"}, "notes_on_the_results": {"notes": ["The undoped crystal's own electrons and holes change the coefficient by 10 μV/K or more up to 10²¹ per cm³ at 300 K, up to 10²¹ at 600 K and up to 10²¹ at 900 K, and the second set's often at heavier doping and lower temperature too. Those values hang on the overlap, and on giving electrons and holes the same relaxation time. r²SCAN can close a real gap. HSE06 gives these bands no gap.", "The bands have an overlap of 0.34 eV, against an overlap of 0.34 eV without spin–orbit coupling. A narrow gap or an overlap can change much with the method, and these results with it.", "Within 0.3 eV of their bottom, the conduction bands have minima at L (4 valleys), at L (4 valleys, 0.02 eV higher), at Γ (one valley, 0.10 eV higher) and at Γ (one valley, 0.12 eV higher). Valleys with a barrier of under 15 meV between them count as one.", "If the real crystal has a gap, even HSE06 may leave it too narrow or closed, since the structure was relaxed without one, which can move the bonds that set it.", "The undoped values hang on the overlap, and the coefficient above all on the assumption that electrons and holes have the same relaxation time. At 300, 600 and 900 K the two sets disagree even in its sign, so the bands alone don't settle it.", "The highest power factor is sought among the dopings of 10¹⁷ to 10²¹ per cm³ that give the coefficient the carriers' own sign, and leave the Fermi level within 0.5 eV of the overlap. At 300, 600 and 900 K it is still rising at one of those limits. At 300, 600 and 900 K its coefficient is under 100 μV/K in size, so the carriers' own conduction of heat would leave a poor thermoelectric.", "The remaining notes are on the crystal's structure and ground state.", "The crystal lies 114 meV per atom above another structure of this formula, one built by analogy with a form of YH₃, in space group P6_3cm."]}, "run_times": {"this_property": ["r²SCAN+SOC single point with band energies, 4 runs (4 atoms, 12×12×12 k-mesh): from 7 s (bands at 56 k-points) to 10 s (bands at 247 k-points) on 4 vCPUs (Intel Xeon), summing to 36 s.", "BoltzTraP2, band interpolation and Boltzmann transport (4 atoms, 5 bands, 630 irreducible k-points): 60 s on 4 vCPUs (Intel Xeon).", "BoltzTraP2, band interpolation and search for valleys (4 atoms, 5 bands, 630 irreducible k-points): 61 s on 4 vCPUs (Intel Xeon).", "Together these used 10 vCPU-minutes."]}}